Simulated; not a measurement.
{"formula": "PtGaAl4", "space_group": "I4_1/amd", "property": "optical response and colour of a metal", "method": {"name": "r²SCAN", "program": "dft", "known_error": "In our tests on 21 metals, its reflectance near 633 nm missed the measured one by 4 percentage points in the median, but by 19 to 28 in copper, TiN and AuAl₂, and in an earlier test by 38 in VN."}, "notes": ["The spectrum is that of independent particles, without local fields or spin–orbit coupling. The free electrons' damping isn't calculated, but taken as 0.1 eV. The transitions between bands are smeared by 0.1 eV, and their lifetimes, which would smooth peaks and dips, are left out.", "A reflectance is a flat surface's at normal incidence, and the colour is that of its mirror reflection in daylight. They and ε are means over polarisations. The film is free-standing and has that mean ε, and the sunlight is AM1.5G. The sphere is far smaller than the wavelength, and a value for a range is a mean over photon energy.", "The lowest plasmon is taken as the first energy at which ε₁ rises through zero with an ε₂ under 2, or under 5 if that zero is sharp. The strongest peak of energy loss can lie far higher. Over 8 eV ε₁ often grazes zero, so the plasmon can be many eV wide, and another zero could have counted. Its energy hasn't been tested against measurement."], "values": {"unscreened_plasma_energy_of_free_electrons_eV": 5.66, "least_unscreened_plasma_energy_over_polarisations_eV": 5.58, "polarisation_of_plasmon_and_onset": "none, as they are those of the mean ε", "lowest_plasmon_eV": 16.28, "interband_onset_eV": null, "reflectance_percent": {"450 nm": 58, "550 nm": 48, "633 nm": 43, "650 nm": 41}, "permittivity_at_633_nm": {"ε1": 13, "ε2": 14}, "interband_ε2": {"0.5 eV": 47, "0.75 eV": 16, "1 eV": 8.7, "1.25 eV": 6.0, "1.5 eV": 6.9, "2 eV": 14, "3 eV": 29, "5 eV": 6.5}, "colour_CIELAB": {"L*": 75, "a*": 0, "b*": -10, "C*": 10}, "sunlight_absorbed_by_an_opaque_piece_percent": 43, "daylight_through_a_10_nm_film_percent": 22, "width_of_hyperbolic_range_eV": 0.0, "absorption_of_a_small_sphere_in_water_um2_per_um3": {"400 to 700 nm": 7.8, "700 to 1350 nm": 9.7}, "mean_interband_ε2_from_800_to_2500_nm": 13}, "structure": {"origin_choice": 2, "cell": {"a": 5.952, "c": 11.906}, "sites": [["Pt", "4a", 0, 0.75, 0.125], ["Ga", "4b", 0, 0.25, 0.375], ["Al", "16f", 0.2378, 0, 0]], "relaxed_in": "r²SCAN", "starting_structure": "a calculated one from the Alexandria database"}, "ground_state": {"method": "r²SCAN", "program": "dft", "energy_above_hull_meV_per_atom": 0, "magnetic_order": "none"}, "notes_on_the_results": {"notes": ["The free electrons' plasma energy is 5.66 eV (5.6 across c and 5.8 along c). The mean ε₁ first rises through zero at 1.44 eV, but with an ε₂ of 7.8 that is too damped to count as a plasmon. The lowest zero that is sharp, or has little loss, is the plasmon at 16.28 eV.", "Up to 8 eV, the mean ε₂ of the transitions between bands has a local peak of 33 at 2.8 eV. It is already over 1 at 0.3 eV, the lowest energy that is looked at, so no onset is given. A clear window, in which it stays under 1 just above the plasmon, is looked for only where the plasmon lies under 5 eV.", "Between 0.5 and 5 eV, a small sphere of it in water absorbs with its most prominent peak at 1.35 eV, where its cross-section for each volume is 19 μm² per μm³ and ε is −3.8 + 7.6i for the polarisation that absorbs most. By 5 eV that cross-section has risen further, to 73. The sphere's plasmon needs ε₁ near −3.5 and a small ε₂.", "From 2.84 eV to 2.91 eV, ε₁ is negative for one polarisation and positive for another. But to count as hyperbolic it has to be larger in size than ε₂ in both, and no such range is 0.05 eV wide. Within that stretch it comes nearest at 2.87 eV, where ε is 2.6 + 33i across c and −2.1 + 33i along c.", "The remaining notes are on the crystal's structure and ground state.", "The crystal's relaxation began in space group Imma with 12 atoms in the primitive cell, and ended within 0.03 Å of the higher symmetry of space group I4_1/amd."]}, "run_times": {"this_property": ["r²SCAN single point with independent-particle optics (12 atoms, 300 k-points, 150-point k-mesh for the optics, 117 bands, k·p interpolation between the k-points): 73 s on 4 vCPUs (AMD EPYC)."]}}